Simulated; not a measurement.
{"formula": "CaMg2Au4In", "space_group": "R-3m", "property": "Mössbauer parameters", "of": {"nucleus": "197Au"}, "method": {"name": "r²SCAN", "program": "dft", "known_error": "Those of linear gold(I) were 11 to 38% too small, and those of square-planar gold(III) up to 1.9 mm/s off, most of all where the measured one is near zero."}, "notes": ["Spin–orbit coupling is left out, which can move the gradients at and beside Au and In. In our tests it moved some heavy elements' by next to nothing, and Bi's in Bi₂Se₃ by over half.", "The line was fitted to shifts from −1.47 to +2.45 mm/s, so one outside that range may be further off."], "caution": "Some of these results are doubtful; see the notes after them.", "values": {"sites": {"Au1": {"isomer_shift_mm_per_s": null, "quadrupole_splitting_mm_per_s": 0.79, "Vzz_1e21_V_per_m2": 7.44, "asymmetry": 0, "Vzz_axis": "along c (along its bonds to Ca and Mg)"}, "Au2": {"isomer_shift_mm_per_s": null, "quadrupole_splitting_mm_per_s": -0.23, "Vzz_1e21_V_per_m2": -2.18, "asymmetry": 0, "Vzz_axis": "along c (towards a neighbouring In)"}}}, "structure": {"cell": {"a": 4.668, "c": 25.622}, "sites": [["Ca", "3a", 0, 0, 0], ["Mg", "6c", 0, 0, 0.245], ["Au", "6c", 0, 0, 0.1221], ["Au", "6c", 0, 0, 0.3901], ["In", "3b", 0, 0, 0.5]], "relaxed_in": "r²SCAN", "starting_structure": "a calculated one from the Alexandria database"}, "ground_state": {"method": "r²SCAN", "program": "dft", "energy_above_hull_meV_per_atom": 97, "magnetic_order": "none"}, "notes_on_the_results": {"notes": ["The parameters are for atoms at rest. Velocities are for the γ ray of 77.3 keV. The splitting has the sign of eQVzz, for the ground level's tabulated quadrupole moment Q of +547 mb (Stone, IAEA, INDC(NDS)-0833, 2021). A site's number counts its element's sites in the structure's order.", "At Au1 the isomer shift comes out as +3.97 mm/s.", "At Au2 the isomer shift comes out as +5.76 mm/s.", "At Au2, a coarser mesh of k-points changes the quadrupole splitting by 0.03 mm/s.", "By Löwdin's projections in the DFT code, Au1's d orbitals hold 9.75 electrons, and dxy + dx²−y² − (dxz + dyz)/2 − dz² is −0.01, with z along the axis of Vzz; Au2's d orbitals hold 9.75 electrons, and dxy + dx²−y² − (dxz + dyz)/2 − dz² is +0.02, with z along the axis of Vzz. These counts move charge from anions to cations, so they compare only between sites with like neighbours, and to about 0.03 electron. A positive imbalance makes Vzz more positive, but uneven p orbitals, which aren't counted, often outweigh it.", "The isomer shift is against a source in Pt, from the density at the nucleus by a straight line that is fitted to the measured shifts of 12 sites. It misses those by nearly a fifth of their range, so the shift isn't given as a value."]}, "run_times": {"this_property": ["r²SCAN single point with electric field gradients (8 atoms, 2,916 k-points): 83 s on 4 vCPUs (Intel Xeon).", "r²SCAN single point with electric field gradients on a coarser k-mesh as a check (8 atoms, 1,323 k-points): 64 s on 4 vCPUs (Intel Xeon).", "r²SCAN single point (8 atoms, 578 k-points): 48 s on 4 vCPUs (Intel Xeon).", "Together these used 13 vCPU-minutes."]}}